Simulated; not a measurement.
{"formula": "Mn2AsO6", "space_group": "P321", "property": "phonon spectrum", "method": {"name": "harmonic phonons by finite displacements in r²SCAN+U", "program": "Our DFT code for the forces and phonopy 4.13 for the interpolation, with our own scripts for the force constants and sums", "known_error": "In our tests of r²SCAN, 11 of 136 crystals with a measured structure had an imaginary mode, and in 7 crystals whose lowest mode was at 20i to 73i cm⁻¹, VASP's lay within 9 cm⁻¹ of it."}, "notes": ["The force constants are from frozen waves at 4 distinct wavevectors, on a superlattice that is at least 8 Å across. The softest waves were calculated again with more k-points.", "The electrons are smeared by 0.15 eV, which weakens any anomaly that comes from the Fermi surface.", "The zone's boundary is listed only where a wave doubles the cell.", "r²SCAN can invent an imaginary mode in a magnetic metal: in our test it gave a stable ferromagnet (hcp Co) a large one, in two programs.", "The k-points can move a metal's low modes far: in our tests a denser mesh raised one by half in one metal, and made a large imaginary one real in another.", "A negative frequency is an imaginary one.", "The remaining notes are on the crystal's structure and ground state.", "r²SCAN+U can choose the wrong magnetic order, or give one to a crystal that really has none."], "caution": "Some of these results are doubtful; see the notes after them.", "structure": {"cell": {"a": 8.222, "c": 4.443}, "sites": [["Mn", "3e", 0.3555, 0, 0], ["Mn", "3f", 0.687, 0, 0.5], ["As", "1a", 0, 0, 0], ["As", "2d", "1/3", "2/3", 0.486], ["O", "6g", 0.098, 0.2147, 0.2261], ["O", "6g", 0.1187, 0.5799, 0.2582], ["O", "6g", 0.2255, 0.7718, 0.7078]], "relaxed_in": "r²SCAN+U (U = 1.7 eV on Mn)", "starting_structure": "a calculated one from the Alexandria database"}, "values": {"has_imaginary_modes": true, "most_imaginary_frequency_cm-1": -36, "most_imaginary_at": "M", "highest_frequency_cm-1": 727, "optical_frequencies_at_gamma_cm-1": [124, 124, 158, 169, 179, 179, 181, 191, 191, 202, 211, 211, 244, 250, 263, 263, 270, 284, 284, 299, 299, 319, 319, 332, 334, 334, 338, 340, 360, 360, 363, 363, 378, 378, 381, 397, 397, 400, 404, 412, 412, 429, 429, 454, 460, 501, 501, 518, 518, 520, 524, 524, 524, 550, 558, 558, 566, 566, 570, 571, 579, 579, 593, 593, 607, 625, 625, 634, 667, 671, 671, 683, 683, 693, 693, 699, 723, 727], "frequencies_at_zone_boundary_cm-1": {"M": [-36, 85, 93, 102, 124, 149, 162, 165, 181, 198, 201, 213, 221, 223, 232, 236, 241, 245, 247, 250, 275, 280, 287, 295, 296, 310, 313, 322, 322, 334, 347, 356, 367, 370, 375, 378, 384, 390, 394, 397, 401, 416, 419, 431, 437, 437, 453, 456, 501, 507, 512, 517, 520, 523, 530, 532, 536, 543, 551, 559, 561, 571, 572, 584, 595, 597, 604, 615, 619, 620, 631, 642, 670, 678, 682, 689, 691, 695, 715, 716, 724], "A": [106, 106, 142, 166, 174, 174, 176, 185, 185, 195, 195, 210, 210, 227, 238, 238, 239, 247, 269, 272, 272, 273, 280, 280, 283, 283, 314, 333, 333, 350, 354, 354, 357, 361, 364, 386, 386, 394, 394, 399, 405, 405, 407, 427, 427, 445, 445, 471, 495, 495, 513, 513, 518, 526, 526, 534, 539, 539, 550, 561, 561, 575, 576, 577, 577, 606, 607, 607, 615, 615, 637, 640, 665, 665, 684, 684, 705, 705, 711, 718, 721], "L": [133, 134, 136, 145, 160, 164, 167, 189, 195, 197, 205, 209, 215, 225, 227, 242, 251, 262, 267, 273, 279, 282, 290, 291, 299, 307, 312, 318, 329, 334, 346, 349, 354, 362, 366, 366, 367, 382, 388, 392, 402, 408, 415, 427, 437, 440, 453, 488, 493, 501, 510, 514, 518, 522, 528, 531, 538, 547, 560, 565, 569, 575, 576, 576, 585, 588, 602, 603, 618, 628, 638, 639, 674, 681, 683, 685, 690, 690, 717, 719, 719]}, "dispersion_cm-1": {"(ζ, 0, 0)": {"ζ = 0": [0, 0, 0, 124, 124, 158, 169, 179, 179, 181, 191, 191, 202, 211, 211, 244, 250, 263, 263, 270, 284, 284, 299, 299, 319, 319, 332, 334, 334, 338, 340, 360, 360, 363, 363, 378, 378, 381, 397, 397, 400, 404, 412, 412, 429, 429, 454, 460, 501, 501, 518, 518, 520, 524, 524, 524, 550, 558, 558, 566, 566, 570, 571, 579, 579, 593, 593, 607, 625, 625, 634, 667, 671, 671, 683, 683, 693, 693, 699, 723, 727], "ζ = 1/4*": [-29, 44, 88, 113, 122, 149, 156, 168, 182, 186, 203, 207, 212, 217, 223, 240, 243, 248, 258, 268, 279, 280, 291, 298, 311, 316, 320, 324, 331, 336, 348, 354, 360, 365, 369, 379, 383, 386, 395, 397, 399, 412, 416, 422, 432, 440, 449, 457, 501, 507, 511, 518, 519, 523, 525, 529, 543, 551, 553, 559, 564, 571, 576, 582, 587, 594, 598, 612, 621, 622, 633, 654, 671, 676, 683, 686, 691, 695, 705, 721, 726], "ζ = 1/2": [-36, 85, 93, 102, 124, 149, 162, 165, 181, 198, 201, 213, 221, 223, 232, 236, 241, 245, 247, 250, 275, 280, 287, 295, 296, 310, 313, 322, 322, 334, 347, 356, 367, 370, 375, 378, 384, 390, 394, 397, 401, 416, 419, 431, 437, 437, 453, 456, 501, 507, 512, 517, 520, 523, 530, 532, 536, 543, 551, 559, 561, 571, 572, 584, 595, 597, 604, 615, 619, 620, 631, 642, 670, 678, 682, 689, 691, 695, 715, 716, 724]}, "(ζ, ζ, 0)": {"ζ = 0": [0, 0, 0, 124, 124, 158, 169, 179, 179, 181, 191, 191, 202, 211, 211, 244, 250, 263, 263, 270, 284, 284, 299, 299, 319, 319, 332, 334, 334, 338, 340, 360, 360, 363, 363, 378, 378, 381, 397, 397, 400, 404, 412, 412, 429, 429, 454, 460, 501, 501, 518, 518, 520, 524, 524, 524, 550, 558, 558, 566, 566, 570, 571, 579, 579, 593, 593, 607, 625, 625, 634, 667, 671, 671, 683, 683, 693, 693, 699, 723, 727], "ζ = 1/3*": [-48, 86, 86, 118, 118, 120, 183, 183, 198, 201, 201, 215, 220, 220, 227, 237, 237, 242, 251, 252, 252, 284, 284, 299, 299, 300, 305, 318, 330, 330, 359, 359, 362, 366, 372, 372, 388, 388, 396, 407, 407, 416, 426, 426, 432, 437, 454, 454, 504, 512, 512, 515, 521, 521, 530, 530, 532, 549, 551, 551, 560, 570, 570, 588, 595, 595, 614, 614, 617, 620, 634, 634, 670, 679, 679, 691, 691, 695, 717, 717, 722], "ζ = 1/2": [-36, 85, 93, 102, 124, 149, 162, 165, 181, 198, 201, 213, 221, 223, 232, 236, 241, 245, 247, 250, 275, 280, 287, 295, 296, 310, 313, 322, 322, 334, 347, 356, 367, 370, 375, 378, 384, 390, 394, 397, 401, 416, 419, 431, 437, 437, 453, 456, 501, 507, 512, 517, 520, 523, 530, 532, 536, 543, 551, 559, 561, 571, 572, 584, 595, 597, 604, 615, 619, 620, 631, 642, 670, 678, 682, 689, 691, 695, 715, 716, 724]}, "(0, 0, ζ)": {"ζ = 0": [0, 0, 0, 124, 124, 158, 169, 179, 179, 181, 191, 191, 202, 211, 211, 244, 250, 263, 263, 270, 284, 284, 299, 299, 319, 319, 332, 334, 334, 338, 340, 360, 360, 363, 363, 378, 378, 381, 397, 397, 400, 404, 412, 412, 429, 429, 454, 460, 501, 501, 518, 518, 520, 524, 524, 524, 550, 558, 558, 566, 566, 570, 571, 579, 579, 593, 593, 607, 625, 625, 634, 667, 671, 671, 683, 683, 693, 693, 699, 723, 727], "ζ = 1/24*": [-10, 16, 21, 120, 132, 158, 168, 178, 179, 182, 189, 193, 202, 207, 217, 245, 250, 261, 263, 270, 283, 285, 297, 302, 314, 324, 329, 332, 338, 339, 341, 359, 359, 362, 364, 376, 380, 381, 395, 399, 399, 404, 408, 415, 426, 432, 453, 461, 500, 504, 515, 518, 520, 523, 525, 526, 550, 558, 558, 561, 568, 570, 571, 578, 581, 593, 594, 608, 621, 627, 634, 667, 670, 672, 681, 684, 694, 694, 700, 723, 727], "ζ = 1/4*": [53, 66, 117, 141, 154, 164, 178, 181, 184, 193, 194, 205, 206, 210, 229, 241, 248, 256, 265, 270, 271, 280, 282, 287, 298, 323, 326, 332, 339, 342, 347, 350, 365, 372, 374, 378, 382, 387, 388, 390, 392, 405, 409, 422, 431, 437, 449, 470, 495, 496, 509, 516, 526, 527, 530, 533, 540, 549, 557, 561, 566, 570, 570, 574, 578, 599, 602, 605, 606, 628, 629, 656, 669, 674, 681, 684, 694, 703, 706, 724, 726], "ζ = 1/2": [106, 106, 142, 166, 174, 174, 176, 185, 185, 195, 195, 210, 210, 227, 238, 238, 239, 247, 269, 272, 272, 273, 280, 280, 283, 283, 314, 333, 333, 350, 354, 354, 357, 361, 364, 386, 386, 394, 394, 399, 405, 405, 407, 427, 427, 445, 445, 471, 495, 495, 513, 513, 518, 526, 526, 534, 539, 539, 550, 561, 561, 575, 576, 577, 577, 606, 607, 607, 615, 615, 637, 640, 665, 665, 684, 684, 705, 705, 711, 718, 721]}}, "density_of_states": {"bin_width_cm-1": 40, "percent_of_modes": [0, 1, 2, 4, 5, 7, 7, 7, 7, 9, 6, 3, 6, 9, 9, 6, 4, 7, 2], "percent_imaginary": 0.2}, "mean_frequency_cm-1": null, "zero_point_energy_meV_per_atom": null, "vibrational_entropy_J_per_K_mol_atoms": null, "isochoric_heat_capacity_J_per_K_mol_atoms": null}, "ground_state": {"method": "r²SCAN+U", "program": "our DFT code", "energy_above_hull_meV_per_atom": 16, "magnetic_order": "ferromagnetic", "kind_of_order_is_decided_in_this_method": false}, "notes_on_the_results": {"notes": ["There are imaginary modes at 1 of the 4 wavevectors that were calculated. The lowest calculated mode is 36i cm⁻¹ at M. It has 41% of its kinetic energy on O, 31% on As and 28% on Mn, and moves the atoms mostly along c. So the crystal, as calculated, would distort at 0 K, unless zero-point motion prevents it. Heat can make such a structure stable, which harmonic phonons can't show. The interpolation between the waves goes down to 48i cm⁻¹, which may be its own error.", "The sums over the modes don't count as values, since they need every mode to be real. With every imaginary mode, which is 0.2% of all, taken as a real one of the same size, the sums over the zone give a mean frequency of 417 cm⁻¹, a zero-point energy of 77.6 meV per atom, and at 298 K an entropy of 14.6 and a heat capacity of 17.7 J/(K·mol of atoms).", "It's calculated as a metal, without LO–TO splitting, so if the real crystal has a gap, the top of each band of modes may be too low.", "The forces are those of its calculated ferromagnetic order at 0 K.", "The dispersion's lines are in the reciprocal axes of the conventional cell, and run from Γ up to the wave that doubles the primitive cell. A point with * is interpolated, which is least sure for the lowest branches, and can make a real mode imaginary. On a superlattice under 10 Å across, a low mode with * can be off by half or more, as one was in our test of HfVGe. A mode with * that lies below the lowest calculated one may be the interpolation's own error. Here the interpolation may well make the lowest modes too soft.", "The remaining notes are on the crystal's structure and ground state.", "The search of magnetic orders also led to another form, with space group C2 and 9.61 Å³ per atom, which is 3 meV per atom lower.", "The magnetic order is undecided, since the lowest states are too close to rank with confidence.", "The crystal comes out as a metal with its U, which suits insulators: a U favours moments, and an order of charges or orbitals that would open a gap can be missed."]}, "run_times": {"this_property": ["Our DFT code, r²SCAN+U single point, 144 runs (spin-polarised): from 68 s (27 atoms, 216 k-points) to 22 min (54 atoms, 288 k-points) on 16 vCPUs (Intel Xeon), summing to 14 h.", "Our DFT code, r²SCAN+U single point, 27 runs (54 atoms, 288 k-points, spin-polarised): 7.1 to 14 min each on 32 vCPUs (Intel Xeon), summing to 4.4 h.", "phonopy, phonon spectrum and thermal properties from given force constants (27 atoms): 3 s on 4 vCPUs (AMD EPYC).", "phonopy, phonon density of states from given force constants (27 atoms): 2 s on 4 vCPUs (AMD EPYC).", "phonopy, phonon dispersion from given force constants (27 atoms): 1 s on 4 vCPUs (AMD EPYC).", "Together these used 358 vCPU-hours."]}}